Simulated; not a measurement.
{"material": "amorphous Hf₀.₆Si₀.₄O₂ on Si", "family": "amorphous insulators on silicon, germanium and other cubic channels", "design": {"channel": "Si", "host": "Hf", "guest": "Si", "share": 0.4, "nitrogen": 0}, "what": "one periodic stack of amorphous Hf₀.₆Si₀.₄O₂ and Si(001), with two interfaces", "formula": "Hf24O96Si104", "method": "A stack is periodic, with two abrupt interfaces on Si(001), and has no native oxide, interlayer, hydrogen or fixed charge. The insulator has just enough extra anions to take the electrons of the faces' cut bonds. The insulator was melted and quenched between the faces by the learned potential PET-MAD, with every mass set to 25 u, under restraints that keep the channel whole, its back bonds free of anions, the anions apart and the film unpolarised. Then r²SCAN relaxed it for up to about eight steps at one k-point, with the channel's inner planes held, and lined up the two sides by the potentials at their atoms. The insulator's edges are medians over 6 cells of the glass alone, which PET-MAD quenched and r²SCAN relaxed. They are from PBE0 with 1/ε∞ of exact exchange, in one snapshot of PET-MAD's zero-point and 300 K vibrations. The channel's edges are HSE06's at r²SCAN's lattice, with the valence edge raised as spin–orbit coupling raises r²SCAN's. The code is our DFT code, but for the channel's lattice and spin–orbit shift and the glass's ε∞, which are VASP's.", "check_against_measurements": {"summary": "This method failed its check, against internal photoemission from one group on 12 channels and photoemission from seven groups on silicon. Between channels, a change in the insulator's conduction edge over the channel's valence edge was 0.68 eV off (root mean square), where 0.5 was allowed and predicting no change gives 0.70. A change of insulator was 0.69 eV off for electrons, against 0.64, and 0.87 for holes, against 0.92. Without silica, both were about twice as far off as predicting no change. Against internal photoemission, the conduction edges of insulators other than silica lay 0.5 eV too low on silicon, on average, and 0.5 eV too high on germanium. Barriers for holes were 0.7 eV too high on average, and Al₂O₃'s and HfO₂'s on silicon 0.9 to 2.3 eV too high. Nine of the alloy channels weren't compared, SiGe among them. The channel's gap, which the barrier for electrons subtracts, is unchecked, as are the density, the permittivity and the bonds.", "properties": {}}, "caveats": ["The potential feels no long-range field, and it sets where the ions near the interface end up, and so the interface's dipole. Melting eight pairs again in r²SCAN moved their mean barriers by up to 0.7 eV, and the standard errors leave that out.", "A stack has a gap if r²SCAN gives it over 0.3 eV at its one k-point. The others are averaged in, and the mean is unsound if they are the majority.", "By our own rule, a cell is partly crystallised if its cations' strongest Bragg peak is over half a perfect crystal's. Glassy ones have 0.15 to 0.4 of it, and some lie between.", "The hybrid's gaps of these glasses can miss those of real films by about 2 eV either way. Silica's is 9.9 eV against a measured 8.9 (Afanas'ev and Stesmans, 2000)."], "against_photoemission": "This very pair wasn't compared. In the check's Hf₀.₇Si₀.₃O₂ on Si, the insulator's conduction edge over the channel's valence edge is 0.37 eV below the median of 2 series of measurements (whose values span 0.5 eV), and the barrier for holes is 1.20 eV above the median of 2 series of measurements (whose values span 0.6 eV). This design may miss by another amount.", "this_stack": {"electron_barrier_ev": 1.528, "hole_barrier_ev": 4.719, "r2scan_gap_at_one_k_point_ev": 1.051}, "mean_of_all_stacks": {"electron_barrier_ev": 1.778, "hole_barrier_ev": 4.477, "percent_with_a_gap": 100.0}, "partly_crystallised": false, "strongest_bragg_peak_of_the_cations": 0.186, "mean_atom_of_the_channel_faces": {"bonds_to_insulator_anions": 2.0, "bonds_to_insulator_cations": 0.0, "bonds_along_the_face": 0.0, "share_with_under_four_bonds": 0.062}, "largest_force_left_ev_angstrom": 0.125, "quench_ps": 14.1, "structure_from_learned_potential": {"lattice_angstrom": [[10.88, 0.0, 0.0], [0.0, 10.88, 0.0], [0.0, 0.0, 31.304]], "sites_fractional": [["Si", 0.9734, 0.9554, 0.4368], ["Si", 0.2543, 0.2647, 0.4316], ["Si", 0.9795, 0.4833, 0.4331], ["Si", 0.2761, 0.7691, 0.4371], ["Si", 0.4815, 0.9824, 0.4325], ["Si", 0.7933, 0.2566, 0.4414], ["Si", 0.4695, 0.4609, 0.4319], ["Si", 0.7526, 0.7583, 0.4364], ["Si", 0.1192, 0.3767, 0.3889], ["Si", 0.3678, 0.1218, 0.3909], ["Si", 0.1235, 0.8628, 0.3932], ["Si", 0.3731, 0.6186, 0.3922], ["Si", 0.6294, 0.3568, 0.3961], ["Si", 0.8835, 0.1156, 0.3938], ["Si", 0.6243, 0.8738, 0.3908], ["Si", 0.8642, 0.6205, 0.3919], ["Si", 0.9985, 0.2452, 0.3477], ["Si", 0.2431, 0.9949, 0.3484], ["Si", 0.9958, 0.7434, 0.3486], ["Si", 0.2472, 0.5009, 0.3471], ["Si", 0.4997, 0.2449, 0.3488], ["Si", 0.7504, 0.0008, 0.3486], ["Si", 0.4984, 0.7467, 0.3482], ["Si", 0.7426, 0.4922, 0.3492], ["Si", 0.125, 0.125, 0.3041], ["Si", 0.375, 0.375, 0.3041], ["Si", 0.125, 0.625, 0.3041], ["Si", 0.375, 0.875, 0.3041], ["Si", 0.625, 0.125, 0.3041], ["Si", 0.875, 0.375, 0.3041], ["Si", 0.625, 0.625, 0.3041], ["Si", 0.875, 0.875, 0.3041], ["Si", 0.0, 0.0, 0.2607], ["Si", 0.25, 0.25, 0.2607], ["Si", 0.0, 0.5, 0.2607], ["Si", 0.25, 0.75, 0.2607], ["Si", 0.5, 0.0, 0.2607], ["Si", 0.75, 0.25, 0.2607], ["Si", 0.5, 0.5, 0.2607], ["Si", 0.75, 0.75, 0.2607], ["Si", 0.125, 0.375, 0.2172], ["Si", 0.375, 0.125, 0.2172], ["Si", 0.125, 0.875, 0.2172], ["Si", 0.375, 0.625, 0.2172], ["Si", 0.625, 0.375, 0.2172], ["Si", 0.875, 0.125, 0.2172], ["Si", 0.625, 0.875, 0.2172], ["Si", 0.875, 0.625, 0.2172], ["Si", 0.0, 0.25, 0.1738], ["Si", 0.25, 0.0, 0.1738], ["Si", 0.0, 0.75, 0.1738], ["Si", 0.25, 0.5, 0.1738], ["Si", 0.5, 0.25, 0.1738], ["Si", 0.75, 0.0, 0.1738], ["Si", 0.5, 0.75, 0.1738], ["Si", 0.75, 0.5, 0.1738], ["Si", 0.125, 0.125, 0.1303], ["Si", 0.375, 0.375, 0.1303], ["Si", 0.125, 0.625, 0.1303], ["Si", 0.375, 0.875, 0.1303], ["Si", 0.625, 0.125, 0.1303], ["Si", 0.875, 0.375, 0.1303], ["Si", 0.625, 0.625, 0.1303], ["Si", 0.875, 0.875, 0.1303], ["Si", 0.9958, 0.0047, 0.0854], ["Si", 0.2553, 0.2506, 0.0865], ["Si", 0.002, 0.5024, 0.0852], ["Si", 0.2544, 0.7503, 0.0863], ["Si", 0.4955, 0.0025, 0.0869], ["Si", 0.7547, 0.2473, 0.0864], ["Si", 0.4969, 0.4992, 0.0857], ["Si", 0.7499, 0.7534, 0.0878], ["Si", 0.1355, 0.3789, 0.0435], ["Si", 0.3797, 0.1294, 0.0407], ["Si", 0.1403, 0.8921, 0.0455], ["Si", 0.3781, 0.6276, 0.04], ["Si", 0.6223, 0.365, 0.0446], ["Si", 0.879, 0.1337, 0.0384], ["Si", 0.6296, 0.8853, 0.0458], ["Si", 0.8682, 0.6267, 0.0424], ["Si", 0.0285, 0.2488, 0.998], ["Si", 0.2293, 0.0369, 0.998], ["Si", 0.0682, 0.7613, 0.9954], ["Si", 0.2354, 0.5192, 0.9965], ["Si", 0.5287, 0.2243, 0.9976], ["Si", 0.7337, 0.0193, 0.9986], ["Si", 0.5326, 0.7373, 0.0047], ["Si", 0.7273, 0.5089, 0.0056], ["O", 0.3188, 0.8709, 0.7959], ["O", 0.86, 0.8603, 0.4457], ["O", 0.1237, 0.1373, 0.9837], ["O", 0.9319, 0.8398, 0.8771], ["Si", 0.2756, 0.1448, 0.7485], ["Hf", 0.061, 0.4516, 0.9122], ["Hf", 0.4554, 0.9115, 0.7547], ["Hf", 0.5877, 0.6103, 0.522], ["O", 0.6489, 0.457, 0.5538], ["O", 0.3839, 0.9549, 0.5465], ["O", 0.2049, 0.1582, 0.7962], ["Si", 0.0003, 0.5224, 0.7357], ["O", 0.1962, 0.0616, 0.6362], ["O", 0.3563, 0.5493, 0.6715], ["O", 0.7778, 0.28, 0.7161], ["O", 0.2423, 0.7484, 0.4863], ["Si", 0.0701, 0.4334, 0.6548], ["Hf", 0.9119, 0.7123, 0.666], ["O", 0.6364, 0.9515, 0.5497], ["O", 0.7725, 0.0542, 0.7452], ["O", 0.0614, 0.8202, 0.9471], ["O", 0.4216, 0.6634, 0.5499], ["O", 0.5684, 0.9239, 0.701], ["O", 0.7258, 0.5066, 0.7769], ["O", 0.9589, 0.2218, 0.7686], ["Si", 0.435, 0.2536, 0.9057], ["O", 0.2382, 0.4839, 0.9428], ["O", 0.1858, 0.9683, 0.872], ["O", 0.005, 0.4887, 0.7861], ["O", 0.0384, 0.4064, 0.7063], ["Hf", 0.1536, 0.96, 0.8083], ["O", 0.1859, 0.2176, 0.4746], ["O", 0.0769, 0.5875, 0.6557], ["O", 0.3205, 0.6424, 0.7503], ["O", 0.6361, 0.2228, 0.8004], ["O", 0.4387, 0.9672, 0.6298], ["O", 0.0752, 0.8198, 0.6746], ["O", 0.0217, 0.9826, 0.4852], ["O", 0.5527, 0.1837, 0.8864], ["O", 0.3841, 0.872, 0.4397], ["O", 0.2877, 0.7243, 0.6194], ["O", 0.5506, 0.7081, 0.765], ["Hf", 0.4457, 0.6261, 0.6133], ["O", 0.8272, 0.8752, 0.6365], ["O", 0.9865, 0.6185, 0.9125], ["O", 0.3547, 0.8366, 0.6984], ["O", 0.3076, 0.1715, 0.9044], ["Si", 0.2952, 0.0239, 0.9043], ["O", 0.5248, 0.7853, 0.9549], ["O", 0.465, 0.4417, 0.6099], ["O", 0.1065, 0.6307, 0.7356], ["O", 0.1584, 0.4075, 0.5278], ["O", 0.8831, 0.3755, 0.449], ["Si", 0.0666, 0.5254, 0.5246], ["O", 0.9186, 0.7232, 0.0009], ["O", 0.1212, 0.7676, 0.8219], ["O", 0.4817, 0.4639, 0.7688], ["Hf", 0.8272, 0.4514, 0.5907], ["O", 0.0452, 0.5514, 0.4734], ["O", 0.1679, 0.5638, 0.8652], ["O", 0.2767, 0.9759, 0.9528], ["O", 0.7702, 0.0005, 0.8497], ["O", 0.5461, 0.9335, 0.809], ["Hf", 0.6147, 0.0844, 0.839], ["O", 0.2837, 0.2546, 0.7154], ["O", 0.8933, 0.0423, 0.5527], ["O", 0.5059, 0.1559, 0.5521], ["Si", 0.588, 0.6955, 0.9187], ["Hf", 0.2337, 0.6819, 0.6836], ["Hf", 0.1854, 0.5951, 0.7958], ["O", 0.2261, 0.1872, 0.5564], ["Hf", 0.3517, 0.5402, 0.8894], ["O", 0.302, 0.7407, 0.8936], ["O", 0.7856, 0.1851, 0.4878], ["O", 0.7753, 0.2598, 0.5668], ["Hf", 0.7481, 0.9693, 0.6886], ["O", 0.733, 0.6756, 0.9263], ["O", 0.0394, 0.3398, 0.8636], ["Si", 0.8607, 0.1818, 0.534], ["O", 0.41, 0.0844, 0.7545], ["O", 0.5549, 0.3157, 0.7013], ["O", 0.9986, 0.3387, 0.9572], ["O", 0.7924, 0.9373, 0.9596], ["O", 0.6917, 0.3528, 0.6348], ["O", 0.9352, 0.0901, 0.6926], ["O", 0.6892, 0.7073, 0.48], ["O", 0.5371, 0.7444, 0.6495], ["Hf", 0.0955, 0.9998, 0.6796], ["Hf", 0.3345, 0.0892, 0.5944], ["O", 0.3975, 0.3717, 0.8776], ["O", 0.9755, 0.9658, 0.8061], ["Si", 0.5149, 0.0167, 0.5308], ["Hf", 0.7429, 0.6818, 0.7615], ["Hf", 0.4223, 0.8204, 0.851], ["O", 0.507, 0.5715, 0.9183], ["O", 0.8101, 0.7834, 0.8065], ["Hf", 0.8676, 0.7879, 0.936], ["O", 0.4312, 0.2245, 0.626], ["Hf", 0.6291, 0.3617, 0.7616], ["Hf", 0.2488, 0.7706, 0.549], ["O", 0.4655, 0.2873, 0.9555], ["O", 0.5777, 0.7593, 0.8722], ["Si", 0.6765, 0.2629, 0.6755], ["O", 0.1316, 0.6283, 0.9931], ["O", 0.9962, 0.2377, 0.5267], ["O", 0.9597, 0.3824, 0.6267], ["O", 0.5268, 0.0289, 0.4793], ["Si", 0.4689, 0.8682, 0.6642], ["O", 0.422, 0.9762, 0.8825], ["O", 0.2276, 0.4205, 0.7952], ["O", 0.6241, 0.6178, 0.0004], ["Si", 0.8694, 0.1635, 0.7342], ["Hf", 0.3662, 0.3554, 0.6657], ["Si", 0.1433, 0.2599, 0.5228], ["O", 0.1206, 0.9057, 0.5567], ["Hf", 0.1137, 0.743, 0.8858], ["Si", 0.9907, 0.9352, 0.5337], ["O", 0.6831, 0.1229, 0.6603], ["Hf", 0.0846, 0.3149, 0.8045], ["O", 0.5136, 0.5111, 0.4772], ["O", 0.9305, 0.4979, 0.5434], ["O", 0.9002, 0.8169, 0.5397], ["Si", 0.8674, 0.8983, 0.8335], ["O", 0.8777, 0.5918, 0.7188], ["O", 0.6497, 0.6983, 0.5748], ["O", 0.3878, 0.6236, 0.8255], ["Hf", 0.7557, 0.8405, 0.576], ["O", 0.8355, 0.6136, 0.6229], ["O", 0.3632, 0.3611, 0.444], ["O", 0.1828, 0.0244, 0.7353], ["O", 0.6314, 0.1215, 0.982], ["O", 0.1313, 0.635, 0.5507], ["O", 0.1992, 0.373, 0.6426], ["Hf", 0.5751, 0.3059, 0.584], ["O", 0.7909, 0.7952, 0.7117], ["Si", 0.4444, 0.6033, 0.7758]]}, "structure_after_r2scan": {"lattice_angstrom": [[10.88, 0.0, 0.0], [0.0, 10.88, 0.0], [0.0, 0.0, 31.304]], "sites_fractional": [["Si", 0.972, 0.9634, 0.4348], ["Si", 0.2548, 0.2747, 0.4329], ["Si", 0.9757, 0.4885, 0.4328], ["Si", 0.276, 0.7753, 0.435], ["Si", 0.4779, 0.9888, 0.4308], ["Si", 0.7891, 0.2632, 0.4384], ["Si", 0.4715, 0.468, 0.4338], ["Si", 0.7517, 0.7683, 0.4349], ["Si", 0.1192, 0.3828, 0.3898], ["Si", 0.3634, 0.1287, 0.3913], ["Si", 0.1225, 0.8681, 0.3925], ["Si", 0.3744, 0.622, 0.3927], ["Si", 0.6265, 0.3628, 0.3962], ["Si", 0.8827, 0.1217, 0.3925], ["Si", 0.6229, 0.8811, 0.39], ["Si", 0.8627, 0.6264, 0.3919], ["Si", 0.0016, 0.249, 0.3474], ["Si", 0.2445, 0.9978, 0.348], ["Si", 0.9967, 0.7452, 0.3482], ["Si", 0.2492, 0.5031, 0.3472], ["Si", 0.4997, 0.2472, 0.3488], ["Si", 0.7517, 0.0031, 0.3476], ["Si", 0.4995, 0.7488, 0.3481], ["Si", 0.7437, 0.4943, 0.3491], ["Si", 0.125, 0.125, 0.3041], ["Si", 0.375, 0.375, 0.3041], ["Si", 0.125, 0.625, 0.3041], ["Si", 0.375, 0.875, 0.3041], ["Si", 0.625, 0.125, 0.3041], ["Si", 0.875, 0.375, 0.3041], ["Si", 0.625, 0.625, 0.3041], ["Si", 0.875, 0.875, 0.3041], ["Si", 0.0, 0.0, 0.2607], ["Si", 0.25, 0.25, 0.2607], ["Si", 0.0, 0.5, 0.2607], ["Si", 0.25, 0.75, 0.2607], ["Si", 0.5, 0.0, 0.2607], ["Si", 0.75, 0.25, 0.2607], ["Si", 0.5, 0.5, 0.2607], ["Si", 0.75, 0.75, 0.2607], ["Si", 0.125, 0.375, 0.2172], ["Si", 0.375, 0.125, 0.2172], ["Si", 0.125, 0.875, 0.2172], ["Si", 0.375, 0.625, 0.2172], ["Si", 0.625, 0.375, 0.2172], ["Si", 0.875, 0.125, 0.2172], ["Si", 0.625, 0.875, 0.2172], ["Si", 0.875, 0.625, 0.2172], ["Si", 0.0, 0.25, 0.1738], ["Si", 0.25, 0.0, 0.1738], ["Si", 0.0, 0.75, 0.1738], ["Si", 0.25, 0.5, 0.1738], ["Si", 0.5, 0.25, 0.1738], ["Si", 0.75, 0.0, 0.1738], ["Si", 0.5, 0.75, 0.1738], ["Si", 0.75, 0.5, 0.1738], ["Si", 0.125, 0.125, 0.1303], ["Si", 0.375, 0.375, 0.1303], ["Si", 0.125, 0.625, 0.1303], ["Si", 0.375, 0.875, 0.1303], ["Si", 0.625, 0.125, 0.1303], ["Si", 0.875, 0.375, 0.1303], ["Si", 0.625, 0.625, 0.1303], ["Si", 0.875, 0.875, 0.1303], ["Si", 0.996, 0.0035, 0.0858], ["Si", 0.2555, 0.2491, 0.0867], ["Si", 0.0005, 0.5038, 0.0852], ["Si", 0.2561, 0.7472, 0.0863], ["Si", 0.4961, 0.0008, 0.087], ["Si", 0.7523, 0.2486, 0.0863], ["Si", 0.4999, 0.4958, 0.0854], ["Si", 0.7515, 0.7506, 0.0877], ["Si", 0.1318, 0.3759, 0.0445], ["Si", 0.3788, 0.127, 0.0409], ["Si", 0.1381, 0.8868, 0.0465], ["Si", 0.3793, 0.6228, 0.0396], ["Si", 0.6296, 0.3722, 0.0429], ["Si", 0.8755, 0.1298, 0.0393], ["Si", 0.6267, 0.879, 0.0459], ["Si", 0.8573, 0.6144, 0.0425], ["Si", 0.0272, 0.2414, 0.0001], ["Si", 0.2281, 0.0303, 0.9992], ["Si", 0.0596, 0.7587, 0.9966], ["Si", 0.2284, 0.5174, 0.9979], ["Si", 0.5285, 0.2267, 0.9993], ["Si", 0.7278, 0.0164, 0.9999], ["Si", 0.5356, 0.7291, 0.0031], ["Si", 0.7368, 0.5002, 0.9959], ["O", 0.3023, 0.8698, 0.7942], ["O", 0.8598, 0.8687, 0.4465], ["O", 0.1223, 0.1307, 0.9855], ["O", 0.9211, 0.8361, 0.8782], ["Si", 0.2554, 0.1427, 0.7486], ["Hf", 0.0469, 0.4465, 0.9142], ["Hf", 0.438, 0.9116, 0.7531], ["Hf", 0.5859, 0.6296, 0.5229], ["O", 0.6308, 0.4743, 0.5589], ["O", 0.3766, 0.9631, 0.5437], ["O", 0.1873, 0.1554, 0.7963], ["Si", 0.9808, 0.5202, 0.7373], ["O", 0.1818, 0.0601, 0.6373], ["O", 0.3314, 0.5436, 0.6726], ["O", 0.757, 0.2759, 0.7153], ["O", 0.2375, 0.7549, 0.4846], ["Si", 0.0455, 0.4301, 0.6556], ["Hf", 0.8895, 0.7102, 0.6664], ["O", 0.6287, 0.9756, 0.5492], ["O", 0.7552, 0.0495, 0.7443], ["O", 0.0532, 0.8167, 0.9478], ["O", 0.4196, 0.6795, 0.5523], ["O", 0.5492, 0.9186, 0.6983], ["O", 0.7068, 0.503, 0.7755], ["O", 0.9374, 0.2187, 0.7691], ["Si", 0.4275, 0.2513, 0.9071], ["O", 0.2281, 0.4804, 0.9439], ["O", 0.1778, 0.9709, 0.8715], ["O", 0.9862, 0.4852, 0.7877], ["O", 0.014, 0.4046, 0.7071], ["Hf", 0.1387, 0.9573, 0.8087], ["O", 0.1843, 0.2321, 0.4764], ["O", 0.0537, 0.584, 0.6565], ["O", 0.302, 0.6403, 0.7504], ["O", 0.6179, 0.2179, 0.7999], ["O", 0.4157, 0.9585, 0.6276], ["O", 0.0564, 0.8179, 0.6771], ["O", 0.0241, 0.9973, 0.4829], ["O", 0.5425, 0.181, 0.886], ["O", 0.3861, 0.8754, 0.4416], ["O", 0.2627, 0.722, 0.6209], ["O", 0.5327, 0.7045, 0.7648], ["Hf", 0.412, 0.6202, 0.614], ["O", 0.8176, 0.8781, 0.636], ["O", 0.9746, 0.6146, 0.9142], ["O", 0.3372, 0.8311, 0.6975], ["O", 0.3004, 0.169, 0.9061], ["Si", 0.2873, 0.0218, 0.9048], ["O", 0.5181, 0.7843, 0.954], ["O", 0.4342, 0.4368, 0.609], ["O", 0.0896, 0.6251, 0.737], ["O", 0.1492, 0.4181, 0.5317], ["O", 0.879, 0.381, 0.4488], ["Si", 0.0578, 0.5359, 0.5259], ["O", 0.9104, 0.7219, 0.002], ["O", 0.1085, 0.7638, 0.8229], ["O", 0.4633, 0.4608, 0.7681], ["Hf", 0.811, 0.4536, 0.5901], ["O", 0.0363, 0.555, 0.4747], ["O", 0.1541, 0.5583, 0.8663], ["O", 0.2707, 0.9706, 0.9528], ["O", 0.7556, 0.9953, 0.8498], ["O", 0.5309, 0.9335, 0.8064], ["Hf", 0.6001, 0.079, 0.8391], ["O", 0.2605, 0.2542, 0.716], ["O", 0.8878, 0.0532, 0.5501], ["O", 0.4863, 0.169, 0.55], ["Si", 0.5765, 0.6966, 0.9165], ["Hf", 0.2111, 0.6797, 0.685], ["Hf", 0.1699, 0.5913, 0.7973], ["O", 0.208, 0.1944, 0.5584], ["Hf", 0.3385, 0.535, 0.8905], ["O", 0.2877, 0.7379, 0.8934], ["O", 0.7785, 0.1906, 0.485], ["O", 0.7616, 0.2696, 0.5634], ["Hf", 0.7302, 0.9662, 0.6877], ["O", 0.7229, 0.6824, 0.9189], ["O", 0.0269, 0.3358, 0.8648], ["Si", 0.8505, 0.1933, 0.531], ["O", 0.3911, 0.0838, 0.7527], ["O", 0.5344, 0.3139, 0.701], ["O", 0.9991, 0.3264, 0.9578], ["O", 0.7835, 0.9348, 0.96], ["O", 0.6694, 0.3467, 0.6339], ["O", 0.9177, 0.0895, 0.6923], ["O", 0.6834, 0.7194, 0.478], ["O", 0.5149, 0.7354, 0.6466], ["Hf", 0.0775, 0.998, 0.6795], ["Hf", 0.316, 0.0879, 0.5931], ["O", 0.3877, 0.3684, 0.8786], ["O", 0.961, 0.96, 0.8068], ["Si", 0.505, 0.0313, 0.5284], ["Hf", 0.7252, 0.6799, 0.7624], ["Hf", 0.402, 0.8178, 0.8502], ["O", 0.4959, 0.5721, 0.9158], ["O", 0.7965, 0.7788, 0.8073], ["Hf", 0.8564, 0.7828, 0.9382], ["O", 0.4114, 0.2197, 0.6264], ["Hf", 0.6102, 0.3579, 0.7615], ["Hf", 0.2448, 0.7819, 0.5457], ["O", 0.4622, 0.285, 0.9562], ["O", 0.5574, 0.7583, 0.8696], ["Si", 0.6541, 0.2587, 0.675], ["O", 0.1254, 0.6267, 0.9935], ["O", 0.9856, 0.2511, 0.5253], ["O", 0.9367, 0.3763, 0.6274], ["O", 0.5217, 0.042, 0.4774], ["Si", 0.4493, 0.8609, 0.6623], ["O", 0.4127, 0.9736, 0.8817], ["O", 0.209, 0.4159, 0.7961], ["O", 0.63, 0.6164, 0.994], ["Si", 0.8507, 0.1611, 0.7337], ["Hf", 0.3421, 0.3504, 0.6654], ["Si", 0.1335, 0.2717, 0.5235], ["O", 0.1246, 0.9256, 0.5554], ["Hf", 0.0988, 0.7374, 0.8873], ["Si", 0.9949, 0.9512, 0.5311], ["O", 0.6609, 0.1183, 0.6604], ["Hf", 0.0653, 0.3121, 0.8055], ["O", 0.5169, 0.5208, 0.4791], ["O", 0.9233, 0.5128, 0.5472], ["O", 0.9094, 0.8308, 0.5382], ["Si", 0.8542, 0.8926, 0.835], ["O", 0.8616, 0.5959, 0.7214], ["O", 0.6779, 0.7219, 0.5681], ["O", 0.3694, 0.6189, 0.8249], ["Hf", 0.7624, 0.8728, 0.5715], ["O", 0.8074, 0.6004, 0.6295], ["O", 0.3651, 0.3683, 0.4469], ["O", 0.1634, 0.0217, 0.7353], ["O", 0.6263, 0.119, 0.9831], ["O", 0.1258, 0.6485, 0.5495], ["O", 0.175, 0.369, 0.6436], ["Hf", 0.5538, 0.3147, 0.583], ["O", 0.7647, 0.7918, 0.7111], ["Si", 0.4263, 0.6004, 0.7753]]}, "definitions": "The barrier for holes is the channel's valence edge less the insulator's, and that for electrons is the insulator's conduction edge less the channel's. By our own rule, the glass's valence edge passes over one filled level for every 20 anions, which in oxides usually puts it 0.2 to 0.7 eV under the highest, and with nitrogen can put it further. Its conduction edge passes over up to as many empty levels that are spread over fewer than ten atoms.", "run_times": ["r²SCAN and HSE06 on the channel's crystal in our DFT code (8 atoms): 26 s on 16 vCPUs (Intel Xeon).", "melt, quench and vibrations of the glass with PET-MAD, 6 runs (105 atoms): 1,187 to 1,259 s each on 4 vCPUs (Intel Xeon).", "r²SCAN relaxation of the glass in our DFT code, 6 runs (105 atoms): 178 to 429 s each on 16 vCPUs (AMD EPYC, Intel Xeon).", "levels of the glass in our DFT code, once with HSE06 and twice with dielectric-dependent PBE0, 6 runs (105 atoms): 356 to 573 s each on 16 vCPUs (AMD EPYC, Intel Xeon).", "melt and quench of the insulator on the channel with PET-MAD, 10 runs (224 atoms): 800 to 2,045 s each on 16 vCPUs (AMD EPYC, Intel Xeon).", "r²SCAN relaxation of the stack in our DFT code, 10 runs (224 atoms): 134 to 281 s each on 16 vCPUs (AMD EPYC, Intel Xeon)."]}